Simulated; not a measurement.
{"formula": "Ba(ClO3)2·H2O", "space_group": "C2/c", "property": "point defect", "of": {"defect": "Ho on Ba's site"}, "method": {"name": "r²SCAN supercell at one k-point, searched from several starting structures in PBEsol, corrected for its size, and set against HSE06's band edges, with the 4f electrons of Ho held in the core, as many as Ho³⁺ has", "program": "VASP 6.6.1, with our DFT code for the band edges and the permittivity, and pydefect 0.10.1 for the correction", "known_error": "This sort of defect wasn't checked systematically, but donors' levels deeper than 0.1 eV were 0.4 eV from measured ones on average, and anion vacancies' 0.6 eV; any level at which the 4f shell of Ho gains or loses an electron is missing, and so is any charge that needs one; formation energies were 0.5 eV off for Schottky and Frenkel pairs, nearly all in halides, and a like calculation of neutral oxygen vacancies was 0.8 eV off."}, "notes": ["Charges from +1 to −3 were calculated, in a supercell of 96 atoms whose images lie 11.9 Å apart. There, at one mean-value k-point, away from Γ, VASP relaxed 20 defect structures with PBEsol, and then, with r²SCAN, the best at each charge that the defect held. A relaxation stops, often at its first step in the second functional, once it is predicted to gain under 4 meV more in the first or 8 meV in the second, and that gain is counted. One that runs out of steps may have up to 50 meV left. The size correction (after Kumagai and Oba) uses a static permittivity of 6.2 to 7.9 by axis.", "Only the nearest neighbours are listed, so longer bonds may be left out.", "The remaining notes are on the crystal's structure and ground state.", "The gap in r²SCAN is typically 20 to 30% too narrow, by our tests."], "caution": "Some of these results are doubtful; see the notes after them.", "structure": {"cell": {"a": 12.572, "b": 7.858, "c": 8.922, "beta": 131.6}, "sites": [["Ba", "4e", 0, 0.1441, 0.25], ["H", "8f", 0.0419, 0.2715, 0.8651], ["Cl", "8f", 0.1953, 0.4755, 0.6928], ["O", "4e", 0, 0.8008, 0.25], ["O", "8f", 0.1153, 0.3605, 0.1191], ["O", "8f", 0.1523, 0.0174, 0.6364], ["O", "8f", 0.191, 0.4106, 0.5306]], "relaxed_in": "r²SCAN", "starting_structure": "a measured one from the Crystallography Open Database"}, "values": {"stable_charges": null, "transition_levels": null, "formation_energy_with_fermi_level_at_valence_band_top_eV": null, "formation_energy_with_fermi_level_in_mid_gap_eV": null}, "ground_state": {"method": "r²SCAN", "program": "our DFT code", "energy_above_hull_meV_per_atom": 97, "magnetic_order": "none"}, "notes_on_the_results": {"notes": ["The band edges are HSE06's, by our DFT code, 7.1 eV apart. Aligned by the mean electrostatic potential, HSE06's valence-band top lies 0.79 eV below r²SCAN's, and its conduction-band bottom 0.47 eV above r²SCAN's, whose gap is 5.84 eV with the supercell's settings. Unless it is said below, a deep level stays put while those edges move, so its depth changes by that edge's shift.", "The defect's levels aren't settled, since at a charge of −1, −2 and −3 a run didn't finish or didn't settle.", "The study goes on without counting those runs of the defect, so none of the numbers below is settled. As the Fermi level rises through the gap, the defect's charge goes from +1 to 0, then −1, then −3. (+1/0) isn't settled: it comes out 3.03 eV above the valence-band top and 4.07 eV below the conduction-band bottom, but would move towards the trapped hole's level by as much as that one is too deep. The crossing (+1/−1) doesn't depend on that, and lies 3.34 eV above the valence-band top. (0/−1) lies 3.66 eV above the valence-band top and 3.44 eV below the conduction-band bottom: its hole traps itself on and around one Cl (one with 2 O neighbours). That comes from the closed shell's own orbital, counted from the band edge, which avoids the self-interaction that spreads such a carrier. This level moves with that edge, so HSE06's shift is no part of its depth. (−1/−3) lies 4.89 eV above the valence-band top and 2.21 eV below the conduction-band bottom. It takes more than one electron at once, but there the charge −2 lies 0.04 eV higher, so near that a negative U isn't shown.", "At a charge of +1, it has 8 O at 2.31 to 2.48 Å, where Ba had 11 O at 2.70 to 3.00 Å (of which 3 O are now 3.40 to 3.64 Å away), and lies 0.6 Å off the site. At a charge of −1, it has 6 O at 1.93 to 2.54 Å, where Ba had 11 O at 2.70 to 3.00 Å (of which 5 O are now 3.19 to 4.26 Å away), and lies 1.2 Å off the site. At a charge of −3, it has 5 O at 1.99 to 2.45 Å, where Ba had 11 O at 2.70 to 3.00 Å (of which 6 O are now 3.21 to 4.41 Å away), and lies 1.4 Å off the site, and 3 O atoms have moved 1.0 to 1.4 Å off their sites. At a charge of 0 the defect has the trapped hole. 38% of its orbital is on one Cl, with 48% in all on three O and 10% on one Ho nearby. The Cl's 2 bonds to O, of 1.56 to 1.59 Å, shorten by 0.06 Å. The Cl moves 0.26 Å relative to those neighbours. Of the atoms that hold it, one Cl and one O close from 2.78 to 2.27 Å.", "Formation energy, not settled: 3.42 eV with the Fermi level in mid-gap (0.39 eV at the valence-band top and −4.45 eV at the conduction-band bottom), with chemical potentials, counted from the elements at 0 K, of −10.14 eV for Ho and −6.97 eV for Ba, in equilibrium with solid BaCl₂ from the Materials Project, solid BaCl₂·2H₂O from the Materials Project, solid Ho(OH)₃ from the Materials Project and solid Ba(OH)Cl·2H₂O from the Materials Project. By these energies the crystal can't form from Cl₂, H₂ and O₂ at 1000 K and 1 bar (−1.20 eV for Cl, −0.71 eV for H and −1.10 eV for O), so, of the growths that its competing phases allow, the one that needs the least of those gases is taken, whether or not it is the best. Where the energy is below zero, the defect would form until it had moved the Fermi level. These energies put the crystal 82 meV per atom above its competing phases of other formulas, so it is taken as level with them, which narrows the chemical potentials' range or fixes them.", "At a charge of 0 the defect can capture an electron from the conduction-band bottom, which frees 3.44 eV. Its luminescence isn't settled, since its levels aren't, so these numbers are only for information. The atoms then move, by 4.6 amu^½ Å in mass-weighted distance, and give 1.56 eV to phonons, so the emission peaks at 1.88 eV. Of that relaxation, 0.40 eV is the correction for the cell's size, mostly for the ions' polarisation beyond it. The motion and its forces are only those within the cell. By the forces that set off that motion, the phonons' mean energy is 73 meV, and so the Huang–Rhys factor is 21. That makes the band 0.80 eV wide at half its height in the cold, and 0.84 eV at 300 K. The two states' parabolas cross 0.57 eV up, which is the classical barrier to capture without light. Any error in HSE06's gap passes into these energies.", "At a charge of −1, −2 and −3 at least one starting structure didn't settle, or rearranged the whole cell, and is left out. The 4f electrons of Ho are held in the core, so any band edge, level or trapping that they would bring is left out."]}, "run_times": {"this_property": ["Our DFT code, r²SCAN single point (24 atoms, 3×3×3 k-mesh): 10 s on 4 vCPUs (Intel Xeon).", "Our DFT code, HSE06 single point with band energies (24 atoms, 16 k-points, bands at 4 k-points): 65 s on 16 vCPUs (AMD EPYC).", "Our DFT code, r²SCAN single point with band energies (24 atoms, 60 k-points, bands at 4 k-points): 9 s on 16 vCPUs (Intel Xeon).", "Our DFT code, r²SCAN DFPT Γ-point phonons, permittivity and Born charges with their ground state (24 atoms, 3×3×3 k-mesh, further k-points of its own for the field's response): 28 s on 16 vCPUs (AMD EPYC).", "pydefect, finite-size charge corrections, 28 runs: 2 to 3 s each on 4 vCPUs, summing to 68 s.", "Its runs, timed or not, include those on the perfect crystal, and any on an element, but not those behind its hull of competing phases."]}}